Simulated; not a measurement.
{"formula": "Ba2AuZn7", "space_group": "P-4m2", "property": "plasma frequency and Fermi velocity", "method": {"name": "r²SCAN", "program": "The DFT code and BoltzTraP2 26.3.1", "known_error": "In our tests on 28 metals, its plasma frequencies missed the measured ones by 13% in the median and were mostly too high, most of all in the magnets Fe and FeSn, at 1.7 and 2.6 times the measured."}, "notes": ["BoltzTraP2 interpolated the bands from 594 irreducible k-points. The sums over the Fermi surface are at 300 K, without spin–orbit coupling. The plasma frequency is Drude's, unscreened. All electrons are taken to have one mean free path λ, which isn't calculated. Correlations that make electrons heavier are left out."], "values": {"plasma_frequency_eV": 4.36, "rms_fermi_velocity_1e5_m_per_s": 5.13, "resistivity_times_mean_free_path_1e-16_ohm_m2": 14.9, "lowest_plasma_frequency_eV": 3.69, "highest_plasma_frequency_eV": 4.66, "resistivity_times_mean_free_path_along_best_axis_1e-16_ohm_m2": 12.7, "resistivity_times_mean_free_path_along_worst_axis_1e-16_ohm_m2": 22.2}, "structure": {"cell": {"a": 4.534, "c": 10.752}, "sites": [["Ba", "2g", 0, 0.5, 0.2494], ["Au", "1a", 0, 0, 0], ["Zn", "1b", 0.5, 0.5, 0], ["Zn", "1c", 0.5, 0.5, 0.5], ["Zn", "1d", 0, 0, 0.5], ["Zn", "2g", 0, 0.5, 0.6188], ["Zn", "2g", 0, 0.5, 0.8775]], "relaxed_in": "r²SCAN", "starting_structure": "a calculated one from the Alexandria database"}, "ground_state": {"method": "r²SCAN", "program": "dft", "energy_above_hull_meV_per_atom": 81, "magnetic_order": "none"}, "notes_on_the_results": {"notes": ["The plasma frequency is 4.66 eV in the ab plane and 3.69 along c, with a root mean square of 4.36. On their own k-mesh, these sums have 0.61 states per eV and atom at the Fermi level.", "The resistivity times λ is 12.7 × 10⁻¹⁶ Ω m² in the ab plane and 22.2 along c, with a harmonic mean of 14.9."]}, "run_times": {"this_property": ["r²SCAN single point with band energies (10 atoms, 196 k-points, bands at 42 k-points): 23 s on 4 vCPUs (AMD EPYC).", "r²SCAN single point with band energies, 6 runs (10 atoms, 196 k-points): from 13 s (bands at 105 k-points) to 32 s (bands at 594 k-points) on 16 vCPUs, summing to 2.2 min.", "BoltzTraP2, band interpolation and Boltzmann transport, 4 runs (10 atoms, 8 bands): from 5 s (42 irreducible k-points) to 9 s (594 irreducible k-points) on 4 vCPUs (AMD EPYC), summing to 27 s.", "Together these used 38 vCPU-minutes."]}}